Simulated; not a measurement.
{"formula": "Nb2O2(Se2O5)(SeO3)2", "space_group": "Pc", "property": "electric field gradients and quadrupole couplings", "method": {"name": "r²SCAN", "program": "dft", "known_error": "In our tests on 74 crystals, 83 quadrupole couplings of various elements lay typically 10% from the measured ones, and within 25% four times in five, though small ones can be far off."}, "notes": ["The gradients are for atoms at rest. Vzz is the tensor's principal value of largest size. A coupling is the size of eQVzz/h, for the isotope's tabulated quadrupole moment Q (Stone, IAEA, INDC(NDS)-0833, 2021). A site's number counts its element's sites in the structure's order.", "The remaining notes are on the crystal's structure and ground state.", "The gap in r²SCAN is typically 20 to 30% too narrow, by our tests."], "caution": "Some of these results are doubtful; see the notes after them.", "values": {"sites": {"Nb1": {"Vzz_1e21_V_per_m2": -8.94, "asymmetry": 0.54, "Vzz_axis": "towards a neighbouring O", "isotope": "93Nb", "quadrupole_coupling_size_MHz": 69.2, "highest_NQR_line_MHz": 11.2}, "Nb2": {"Vzz_1e21_V_per_m2": -7.46, "asymmetry": 0.73, "Vzz_axis": "at 13° to its shortest bond (to O)", "isotope": "93Nb", "quadrupole_coupling_size_MHz": 57.8, "highest_NQR_line_MHz": 9.19}, "Se1": {"Vzz_1e21_V_per_m2": -37.7, "asymmetry": 0.04}, "Se2": {"Vzz_1e21_V_per_m2": -37.6, "asymmetry": 0.08}, "Se3": {"Vzz_1e21_V_per_m2": -39.4, "asymmetry": 0.31}, "Se4": {"Vzz_1e21_V_per_m2": -39.0, "asymmetry": 0.29}, "O1": {"Vzz_1e21_V_per_m2": 2.17, "asymmetry": 0.38, "isotope": "17O", "quadrupole_coupling_size_MHz": 1.34, "highest_NQR_line_MHz": 0.392}, "O2": {"Vzz_1e21_V_per_m2": 14.0, "asymmetry": 0.13, "isotope": "17O", "quadrupole_coupling_size_MHz": 8.66, "highest_NQR_line_MHz": 2.59}, "O3": {"Vzz_1e21_V_per_m2": 13.6, "asymmetry": 0.05, "isotope": "17O", "quadrupole_coupling_size_MHz": 8.45, "highest_NQR_line_MHz": 2.53}, "O4": {"Vzz_1e21_V_per_m2": 14.0, "asymmetry": 0.07, "isotope": "17O", "quadrupole_coupling_size_MHz": 8.69, "highest_NQR_line_MHz": 2.61}, "O5": {"Vzz_1e21_V_per_m2": 14.1, "asymmetry": 0.17, "isotope": "17O", "quadrupole_coupling_size_MHz": 8.75, "highest_NQR_line_MHz": 2.61}, "O6": {"Vzz_1e21_V_per_m2": 1.67, "asymmetry": 0.99, "isotope": "17O", "quadrupole_coupling_size_MHz": 1.03, "highest_NQR_line_MHz": 0.274}, "O7": {"Vzz_1e21_V_per_m2": 13.8, "asymmetry": 0.2, "isotope": "17O", "quadrupole_coupling_size_MHz": 8.54, "highest_NQR_line_MHz": 2.54}, "O8": {"Vzz_1e21_V_per_m2": 12.9, "asymmetry": 0.04, "isotope": "17O", "quadrupole_coupling_size_MHz": 7.98, "highest_NQR_line_MHz": 2.39}, "O9": {"Vzz_1e21_V_per_m2": 13.3, "asymmetry": 0.24, "isotope": "17O", "quadrupole_coupling_size_MHz": 8.21, "highest_NQR_line_MHz": 2.44}, "O10": {"Vzz_1e21_V_per_m2": 14.0, "asymmetry": 0.81, "isotope": "17O", "quadrupole_coupling_size_MHz": 8.65, "highest_NQR_line_MHz": 2.36}, "O11": {"Vzz_1e21_V_per_m2": 13.5, "asymmetry": 0.21, "isotope": "17O", "quadrupole_coupling_size_MHz": 8.38, "highest_NQR_line_MHz": 2.49}, "O12": {"Vzz_1e21_V_per_m2": 13.3, "asymmetry": 0.12, "isotope": "17O", "quadrupole_coupling_size_MHz": 8.22, "highest_NQR_line_MHz": 2.46}, "O13": {"Vzz_1e21_V_per_m2": 14.0, "asymmetry": 0.2, "isotope": "17O", "quadrupole_coupling_size_MHz": 8.68, "highest_NQR_line_MHz": 2.58}}}, "structure": {"cell": {"a": 11.461, "b": 6.724, "c": 7.59, "beta": 108.95}, "sites": [["Nb", "2a", 0, 0.0043, 0], ["Nb", "2a", 0.3496, 0.4932, 0.8893], ["Se", "2a", 0.0126, 0.4442, 0.7393], ["Se", "2a", 0.336, 0.0567, 0.1524], ["Se", "2a", 0.6613, 0.4824, 0.4333], ["Se", "2a", 0.6739, 0.0709, 0.7794], ["O", "2a", 0.0034, 0.0781, 0.2282], ["O", "2a", 0.011, 0.2871, 0.5592], ["O", "2a", 0.168, 0.4784, 0.8323], ["O", "2a", 0.1828, 0.0144, 0.0538], ["O", "2a", 0.3327, 0.2156, 0.3279], ["O", "2a", 0.3552, 0.4212, 0.6647], ["O", "2a", 0.3595, 0.2133, 0.9899], ["O", "2a", 0.5305, 0.4727, 0.5034], ["O", "2a", 0.5879, 0.0995, 0.3288], ["O", "2a", 0.6775, 0.246, 0.964], ["O", "2a", 0.7669, 0.4157, 0.626], ["O", "2a", 0.8205, 0.0212, 0.3891], ["O", "2a", 0.9921, 0.287, 0.9028]], "relaxed_in": "r²SCAN", "starting_structure": "a calculated one from the Materials Project"}, "ground_state": {"method": "r²SCAN", "program": "dft", "energy_above_hull_meV_per_atom": 0, "magnetic_order": "none"}, "notes_on_the_results": {"notes": ["By Löwdin's projections, Nb1's d orbitals hold 3.00 electrons, and dxy + dx²−y² − (dxz + dyz)/2 − dz² is −0.13, with z along the axis of Vzz; Nb2's d orbitals hold 3.00 electrons, and dxy + dx²−y² − (dxz + dyz)/2 − dz² is −0.10, with z along the axis of Vzz. These counts move charge from anions to cations, so they compare only between sites with like neighbours, and to about 0.03 electron. A positive imbalance makes Vzz more positive, but uneven p orbitals, which aren't counted, often outweigh it.", "Where the asymmetry is near 1, Vzz's sign and axis say little."]}, "run_times": {"this_property": ["r²SCAN single point with electric field gradients (38 atoms, 72 k-points): 31 s on 16 vCPUs (AMD EPYC).", "r²SCAN single point (38 atoms, 72 k-points): 40 s on 16 vCPUs (AMD EPYC).", "Together these used 19 vCPU-minutes."]}}